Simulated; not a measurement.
{"formula": "TbCoH6", "space_group": "R-3m", "property": "orbital make-up of the electronic states", "method": {"name": "r²SCAN, with Löwdin's projections of the states", "program": "our DFT code", "known_error": "In our tests on 61 crystals, our DFT code and VASP agreed within 0.05 eV on a centre and 1 point on a share nine times in ten, but another choice of orbitals often changes a share by 10 to 60% of itself, and typically moves a centre by 0.1 eV, or by 0.3 for an early metal's d and 0.7 for a metal's p."}, "notes": ["Our DFT code projects the states on free atoms' orbitals, made orthogonal by Löwdin's method, and our own script averages over energy, so counts and shares are approximate.", "A shell's centre is the mean energy of the middle 80% of its filled states, over all its element's atoms, and its marks are the means around their 10% and 90% points. Its count includes its share of the bonds, so a formally empty shell has one too.", "Energies are from the valence-band top, and states are counted down to −12 eV, or −17 for Tb 5d. A shell may have gaps between its marks, so its centre is a mean and needn't be a level. Weight in a distant band can pull a mark far out, and the centre too.", "The shares of the highest filled and the lowest empty state are means over any states that are degenerate with them. Those within 0.3 eV can differ, since a flatter band nearby can outweigh that state.", "The rest of the states lies in shells that aren't named, such as most elements' outer s, or in no orbital, as between the atoms. Most metals' empty p shells aren't projected on, so their neighbours' counts and shares take in part of that weight.", "The d shell of Tb is wide enough to take in part of the neighbours' states, so its weight in the filled states can be too high.", "The remaining notes are on the crystal's structure and ground state.", "Tb is calculated as trivalent, with its 4f electrons held in the core, so their moment and levels are left out. Its PAW file is pslibrary's, regenerated with an added f projector that was set by agreement with VASP.", "The gap in r²SCAN is typically 20 to 30% too narrow, by our tests."], "structure": {"cell": {"a": 4.301, "c": 11.044}, "sites": [["Tb", "3a", 0, 0, 0], ["Co", "3b", 0, 0, 0.5], ["H", "18h", 0.165, 0.835, 0.2417]], "relaxed_in": "r²SCAN", "starting_structure": "a calculated one from the Alexandria database"}, "values": {"filled_shells": {"Tb 5d": {"electrons_per_atom": 1.8, "centre_eV": -3.18, "lower_mark_eV": -5.6, "upper_mark_eV": -1.1}, "Co 3d": {"electrons_per_atom": 7.9, "centre_eV": -1.13, "lower_mark_eV": -3.8, "upper_mark_eV": -0.3}, "H 1s": {"electrons_per_atom": 1.2, "centre_eV": -3.47, "lower_mark_eV": -6.6, "upper_mark_eV": -1.3}}, "shares_within_0.3_eV_of_the_valence_band_top_percent": {"Co 3d": 83, "H 1s": 15, "Tb 5d": 1, "the rest": 2}, "shares_within_0.3_eV_of_the_conduction_band_bottom_percent": {"Co 3d": 55, "Tb 5d": 33, "H 1s": 10, "the rest": 1}, "shares_of_the_highest_filled_state_percent": {"H 1s": 96, "the rest": 4}, "shares_of_the_lowest_empty_state_percent": {"Co 3d": 62, "Tb 5d": 32, "H 1s": 6, "the rest": 1}}, "ground_state": {"method": "r²SCAN", "program": "our DFT code", "energy_above_hull_meV_per_atom": 0, "magnetic_order_without_4f_moments": "none"}, "run_times": {"this_property": ["Our DFT code, r²SCAN single point with density of states (8 atoms, 7×7×7 k-mesh, 16×16×16 k-mesh for the density of states): 7 s on 16 vCPUs (Intel Xeon)."]}}